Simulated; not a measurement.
{"subject": "A step of wet etching: the Ge–H bond of GeH₃–H, attacked in water by water, helped by H₃PO₄, with 3 further water molecules", "context": "The molecule can be a dissolved product of etching. The etchant is met in hot phosphoric acid. Clusters and etchants are crossed systematically, so this needn't be a workable etch, and one step's rate isn't a film's etch rate.", "cluster_smiles": "[GeH3:1][H:2]", "etchant_smiles": "[OH2:3].OP(O)(O)=O", "numbered_atoms": "1 is the centre, 2 leaves it, and 3 or an atom like it attacks. Protons on N, O, S and halogens are free to move, so the names are of the starting forms.", "total_charge": 0, "method": {"search": "A learned potential (OrbMol-v2), with a correction for the solvent that we fitted to DFT, searched at random for the complexes, intermediates and saddles, with protons passing directly or by way of the other molecules. It kept only paths on which the named etchant breaks the named bond, though a water may bind the centre too, and which leave the cluster's other bonds whole. So an attack by another of the molecules, on another bond or on a capping group may be faster. Most of that search ran on a quicker network that we taught to copy the potential, which then refined the lowest. All structures are closed shells, so no path by way of radicals, or of the solid's own electrons and holes, was searched.", "structures_and_vibrations": "B3LYP-D4 in PySCF, in a C-PCM continuum of water with SMD's radii (but at least 2 Å for metals), then converged the lowest candidates, followed each saddle downhill to both its ends by relaxations in short steps, and gave the vibrations, by differences of its forces. Its basis is def2-SVP on H to F, and def2-TZVP on heavier atoms without the main groups' f functions, with diffuse functions on N, chalcogens and halogens. Every structure, vibration and energy here is from DFT or beyond. ", "energies": "Final energies are single points by PySCF, in the def2-TZVPD basis with density fitting, in SMD's continuum of water at 25 °C, with SMD18's radii for Br and I and at least 2 Å for each metal. Elements past Kr have def2's scalar-relativistic core potentials, and there is no other relativity, no spin–orbit coupling and no counterpoise correction. The second continuum is C-PCM, with 1.2 times the van der Waals radii (1.32 Å for H, and at least 2.4 Å for metals) and no surface tensions. The values in a vacuum are on the same structures. There most ions with two or more negative charges don't bind their last electrons, which only the basis holds in. CCSD(T) is a composite estimate of its basis limit in a vacuum, with ωB97M-V's solvation energy added: Hartree–Fock in quadruple zeta, MP2's correlation extrapolated from triple and quadruple zeta (both by PySCF), and Psi4's DLPNO-CCSD(T) less its local MP2 in triple zeta, with its normal cut-offs, but for a tight one on pairs and looser ones on triples. The bases are jun-cc-pV(n+d)Z for H, B to F and Al to Cl, cc-pwCVnZ for the d block, and aug-cc-pwCVnZ less its highest diffuse shell for the heavier p block, with core potentials from Cu on. The d block's outer cores and the heavier p block's d shells are correlated, and other cores are frozen. On 14 small reactions of ours, the local approximation was 0.014 eV (0.6% of their mean size) from canonical CCSD(T) on average, and at most 0.04 eV (3%), and bound every complex a little too weakly.", "charges_and_bond_orders": "Charges, Wiberg's bond orders (both in intrinsic atomic orbitals) and frontier levels are ωB97M-V's in SMD. Atoms are numbered by their lines in that point's own structure, and angles are in degrees.", "free_energies": "A free energy adds to each method's energy the zero-point and thermal terms of a rigid rotor and harmonic oscillator, with Grimme's free-rotor entropy for soft modes, at 1 mol/L. Each state is the lowest arrangement that was found for it, with no symmetry number or entropy of conformers, so values are for one bond. Changes of conformer and of hydrogen bonds, the moves of protons away from an intermediate's centre or within the reactants' and products' complexes, and a metal's uptake of water are all taken to be fast.", "barriers_and_rates": "The barrier is the largest rise in free energy along the path, from the separate reactants, their complex, or any intermediate that is reached before that rise's top. B3LYP-D4, with estimated thermal terms, judges which minima off the path are so reached. But where such a minimum seemed deep enough to raise the barrier, and its way in lay within about 30 kJ/mol of that top, ωB97M-V at 25 °C settles it for all methods. Every method's barrier is along the path that is lowest by ωB97M-V, which needn't be its own lowest. Rates are Eyring's, with no tunnelling or recrossing. The continuum is that of pure water at 25 °C at every temperature, which is a rough stand-in for a hot or concentrated bath, and its own entropy is counted in the energy. Bringing molecules together costs a gas's entropy here, so a barrier from the separate reactants probably grows too fast with temperature, by roughly 15 kJ/mol in 100 K, and these rates give no reliable activation energy."}, "known_errors": "These calculations missed their check against measurements, in every method. On 31 measured rates of molecules in water, ωB97M-V's barriers are 13 kJ/mol (17%) off on average, which is over a hundredfold in rate. It orders 49 of 53 clearly different pairs of molecules' rates rightly, but its differences are about as far off as the measured ones are large. Against 19 etch rates of Si, Ge and their compounds, each taken as one site's barrier, it's 27 kJ/mol (30%) off, and orders only 16 of 21 clear pairs rightly, so it doesn't predict selectivities. Its 22 activation energies are 30 kJ/mol (51%) too low on average. No molecule tested an oxidation, fluoride's attack on Si, or any bond of Si or Ge but Si–O, and nothing tested HfO₂, ZrO₂, a low-k film or any III–V compound but AlN. For bonds of Ge, ωB97M-V rightly makes SiGe slower than Si in TMAH, but with a barrier 40 kJ/mol (46%) too high. That of Ge in H₂O₂ is 57 (83%) too high, which wrongly makes it slower than Si there, though it really etches far faster. Water's own path also runs in such a bath, so a barrier above water's doesn't mean that this etchant slows the step. In our own tests, three new searches in place of the one, with an earlier and less thorough way of following them up, moved 102 barriers by 4 kJ/mol (6%) on average, 13 of them by over 10, and by at most 26. Converging and vibrating the structures again in a triple-zeta basis on every atom moved 21 smaller cases' barriers by 1.2 kJ/mol (1.4%) on average, and by at most 4. The forces leave out the grid's response. Adding it, on a finer grid, moved 34 structures' free energies by 0.3 kJ/mol on average (0.4% of a typical barrier), and by at most 3.", "separate_reactants": {"about": "The zero of every level is the cluster alone at 1 mol/L, and the etchant together with its waters at 1 mol/L, each in the continuum.", "cluster": {"centre": "Ge1", "centre's_charge": 0.4, "centre's_neighbours": [{"atoms": "Ge1–H2", "group": "H, which leaves", "length_ang": 1.539, "bond_order": 0.97, "charge": -0.1}, {"atoms": "Ge1–H3", "group": "H", "length_ang": 1.539, "bond_order": 0.97, "charge": -0.1, "angle_from_the_leaving_atom": 110}, {"atoms": "Ge1–H4", "group": "H", "length_ang": 1.539, "bond_order": 0.97, "charge": -0.1, "angle_from_the_leaving_atom": 109}, {"atoms": "Ge1–H5", "group": "H", "length_ang": 1.539, "bond_order": 0.97, "charge": -0.1, "angle_from_the_leaving_atom": 109}], "highest_filled_eV": -11.562, "lowest_empty_eV": 1.465}, "etchant_with_its_waters": {"molecules": "H₃PO₄ + 4 H₂O", "highest_filled_eV": -11.133}}, "mechanism": "direct: no adduct of the new group was found to lie on the path", "lowest_path_found": [{"point": "the reactants' complex", "molecules": "H₃PO₄ + GeH₄ + 4 H₂O", "free_energy_at_25_C_kJ_per_mol": {"ωB97M-V": 31.2, "PBE0-D3(BJ)": 29.5, "r²SCAN-D4": 31.6, "LC-ωPBE-D3(BJ)": 31.3, "ωB97M-V in C-PCM": 39.1}, "energy_without_thermal_terms_by_ωB97M-V_kJ_per_mol": -15.9, "centre": "Ge1", "centre's_charge": 0.39, "centre's_neighbours": [{"atoms": "Ge1–H2", "group": "H, which leaves", "length_ang": 1.537, "bond_order": 0.97, "charge": -0.1}, {"atoms": "Ge1–H12", "group": "H", "length_ang": 1.539, "bond_order": 0.97, "charge": -0.1, "angle_from_the_leaving_atom": 109}, {"atoms": "Ge1–H13", "group": "H", "length_ang": 1.537, "bond_order": 0.97, "charge": -0.1, "angle_from_the_leaving_atom": 110}, {"atoms": "Ge1–H14", "group": "H", "length_ang": 1.54, "bond_order": 0.97, "charge": -0.1, "angle_from_the_leaving_atom": 109}]}, {"point": "saddle 1", "what": "Between the two ends of its descents, Ge1–O10 forms, Ge1–H2 breaks, H19 moves from O7 to H2 and H22 moves from O10 to O7.", "unstable_mode_per_cm": "478i", "that_mode_mostly_changes": ["O7–H19"], "free_energy_at_25_C_kJ_per_mol": {"ωB97M-V": 160.1, "PBE0-D3(BJ)": 155.1, "r²SCAN-D4": 149.4, "LC-ωPBE-D3(BJ)": 162.8, "ωB97M-V in C-PCM": 185.7}, "energy_without_thermal_terms_by_ωB97M-V_kJ_per_mol": 113.0, "centre": "Ge1", "centre's_charge": 0.68, "centre's_neighbours": [{"atoms": "Ge1–H2", "group": "H₂, which leaves", "length_ang": 1.841, "bond_order": 0.32, "charge": -0.11}, {"atoms": "Ge1–O10", "group": "OH₂", "length_ang": 2.217, "bond_order": 0.29, "charge": -0.69, "hydrogen_bonds_accepted": 0, "angle_from_the_leaving_atom": 174}, {"atoms": "Ge1–H12", "group": "H", "length_ang": 1.524, "bond_order": 0.95, "charge": -0.06, "angle_from_the_leaving_atom": 86}, {"atoms": "Ge1–H13", "group": "H", "length_ang": 1.522, "bond_order": 0.96, "charge": -0.07, "angle_from_the_leaving_atom": 93}, {"atoms": "Ge1–H14", "group": "H", "length_ang": 1.521, "bond_order": 0.96, "charge": -0.06, "angle_from_the_leaving_atom": 94}], "other_changing_bonds": [{"atoms": "H2–H19", "length_ang": 0.888, "bond_order": 0.55}, {"atoms": "O7–H19", "length_ang": 1.451, "bond_order": 0.23}]}, {"point": "the products' complex", "molecules": "H₃PO₄ + GeH₄O + H₂ + 3 H₂O", "free_energy_at_25_C_kJ_per_mol": {"ωB97M-V": 21.0, "PBE0-D3(BJ)": 24.8, "r²SCAN-D4": 18.8, "LC-ωPBE-D3(BJ)": 22.5, "ωB97M-V in C-PCM": 29.2}, "energy_without_thermal_terms_by_ωB97M-V_kJ_per_mol": -5.0, "centre": "Ge1", "centre's_charge": 0.83, "centre's_neighbours": [{"atoms": "Ge1–H2", "group": "H₂, which leaves", "length_ang": 4.54, "bond_order": 0, "charge": 0.01}, {"atoms": "Ge1–O11", "group": "OH", "length_ang": 1.854, "bond_order": 0.68, "charge": -0.8, "hydrogen_bonds_accepted": 2}, {"atoms": "Ge1–H12", "group": "H", "length_ang": 1.533, "bond_order": 0.95, "charge": -0.09}, {"atoms": "Ge1–H13", "group": "H", "length_ang": 1.53, "bond_order": 0.95, "charge": -0.09}, {"atoms": "Ge1–H14", "group": "H", "length_ang": 1.533, "bond_order": 0.94, "charge": -0.1}], "imaginary_modes_counted_as_real_per_cm": ["20i"]}], "barrier": {"at_25_C_kJ_per_mol": {"ωB97M-V": 160.1, "PBE0-D3(BJ)": 155.1, "r²SCAN-D4": 149.4, "LC-ωPBE-D3(BJ)": 162.8, "ωB97M-V in C-PCM": 185.7}, "range_over_the_methods_kJ_per_mol": 36.3, "that_range_as_percent_of_ωB97M-V's_barrier": 23, "by_ωB97M-V_it_runs": "from the separate reactants to saddle 1", "its_parts_by_ωB97M-V_kJ_per_mol": {"energy_in_a_vacuum": 250.2, "the_continuum": -137.2, "zero_point_energy": 5.5, "thermal_enthalpy": 0.1, "minus_T_times_entropy": 41.5}, "the_same_rise_by_the_structures'_B3LYP-D4_kJ_per_mol": 155.5}, "rates": [{"celsius": 25, "barrier_by_ωB97M-V_kJ_per_mol": 160.1, "log10_of_the_rate_per_second_with_1_mol_per_L_of_etchant": {"ωB97M-V": -15.2, "PBE0-D3(BJ)": -14.4, "r²SCAN-D4": -13.4, "LC-ωPBE-D3(BJ)": -15.7, "ωB97M-V in C-PCM": -19.7}, "log10_of_the_dilute_rate_constant_from_the_separate_reactants_by_ωB97M-V_L_per_mol_s": -15.2}, {"celsius": 80, "barrier_by_ωB97M-V_kJ_per_mol": 168.1, "log10_of_the_rate_per_second_with_1_mol_per_L_of_etchant": {"ωB97M-V": -12.0, "PBE0-D3(BJ)": -11.3, "r²SCAN-D4": -10.4, "LC-ωPBE-D3(BJ)": -12.4, "ωB97M-V in C-PCM": -15.8}}, {"celsius": 160, "barrier_by_ωB97M-V_kJ_per_mol": 179.7, "log10_of_the_rate_per_second_with_1_mol_per_L_of_etchant": {"ωB97M-V": -8.7, "PBE0-D3(BJ)": -8.1, "r²SCAN-D4": -7.4, "LC-ωPBE-D3(BJ)": -9.0, "ωB97M-V in C-PCM": -11.8}}], "net_reaction": {"about": "That bond's reaction with the neutral reagent, between separate molecules in the continuum with no explicit water, each at 1 mol/L but for water, which is pure. Against eight measured equilibria, ωB97M-V's net reactions are 28 kJ/mol (109%) too favourable for the four in which HF replaces a borate's OH, and 6 (47%) off on average for the rest.", "smiles": "O + [GeH4] >> [H][H] + [OH][GeH3]", "free_energy_at_25_C_kJ_per_mol": {"ωB97M-V": 1.5, "PBE0-D3(BJ)": 7.2, "r²SCAN-D4": -1.9, "LC-ωPBE-D3(BJ)": 5.3, "CCSD(T)": 4.7, "ωB97M-V in C-PCM": -0.6}, "energy_without_thermal_terms_by_ωB97M-V_kJ_per_mol": 14.8}, "starts_in_the_search": 32094, "series": ["Ge–H, with H or SiH₃ on the centre, in which what changes is the number of SiH₃ groups on the centre", "Ge–H, with H or GeH₃ on the centre, in which what changes is the number of GeH₃ groups on the centre", "GeH₃–H with each etchant"], "structures_ang": {"the separate cluster": ["Ge 0.000 0.000 -0.001", "H 1.130 0.026 -1.045", "H -1.244 -0.674 -0.605", "H -0.348 1.440 0.415", "H 0.462 -0.792 1.236"], "the reactants' complex": ["Ge -0.078 3.391 0.657", "H -1.416 2.834 0.143", "O 0.179 0.797 -2.385", "O -1.185 -0.058 1.595", "P 0.145 -0.668 2.174", "O 0.123 -2.221 1.891", "O 1.354 -0.060 1.366", "O 0.268 -0.382 3.617", "O -0.322 -2.743 -0.651", "O 1.770 -1.029 -1.035", "O -1.724 -0.435 -0.936", "H 1.072 2.832 -0.199", "H 0.127 2.985 2.125", "H -0.089 4.927 0.546", "H 0.361 1.681 -2.030", "H 0.879 0.223 -1.998", "H -1.385 -0.186 0.611", "H -0.058 -2.498 0.938", "H 1.534 -0.425 0.442", "H -1.000 -2.063 -0.884", "H -0.641 -3.596 -0.983", "H 2.662 -1.355 -1.231", "H 1.174 -1.814 -1.041", "H -1.117 0.099 -1.519", "H -2.631 -0.235 -1.214"], "saddle 1": ["Ge -0.065 -1.376 2.004", "H -1.061 -1.711 0.493", "O -0.147 2.181 0.711", "O -1.155 1.534 -2.634", "P -1.906 0.264 -2.018", "O -1.135 -1.017 -2.575", "O -1.723 0.300 -0.496", "O -3.301 0.246 -2.536", "O 1.289 1.759 -1.524", "O 1.075 -1.192 3.896", "O 1.410 -0.975 -1.841", "H -0.103 -2.881 2.240", "H 1.084 -0.762 1.219", "H -1.117 -0.474 2.630", "H 0.183 1.813 1.544", "H -0.769 1.499 0.353", "H -0.225 1.667 -2.298", "H -0.171 -1.065 -2.290", "H -1.287 -0.920 0.156", "H 1.930 2.439 -1.781", "H 0.942 2.011 -0.628", "H 1.303 -0.274 4.124", "H 1.919 -1.677 3.902", "H 1.502 -0.005 -1.684", "H 1.526 -1.382 -0.968"], "the products' complex": ["Ge -0.525 1.018 -2.514", "H 2.519 2.434 0.542", "O 0.757 1.137 3.570", "O 1.184 -0.949 0.231", "P -0.043 -1.372 1.127", "O 0.363 -1.403 2.555", "O -1.223 -0.389 0.788", "O -0.562 -2.771 0.649", "O -0.689 2.050 1.449", "O -0.934 -2.842 -1.909", "O 0.482 -0.517 -2.253", "H -0.318 1.408 -3.982", "H -1.949 0.564 -2.189", "H 0.018 2.058 -1.528", "H 0.639 0.191 3.311", "H 0.306 1.225 4.424", "H 0.963 -0.774 -0.741", "H 2.102 2.190 -0.046", "H -1.038 0.593 1.006", "H -0.071 2.424 0.800", "H -0.138 1.852 2.251", "H -1.859 -2.698 -2.163", "H -0.461 -2.011 -2.161", "H -0.758 -2.841 -0.352", "H 1.233 -0.576 -2.866"]}, "run_times": ["search by a learned potential (OrbMol-v2) plus a model of solvation, 3 runs (25 atoms): 632 to 773 s each on 32 vCPUs (AMD EPYC).", "convergence of saddles, with the descents to their ends, by B3LYP-D4 in C-PCM water, in PySCF, 6 runs (25 atoms): 802 to 1,766 s each on 8 vCPUs (AMD EPYC).", "relaxation of the lowest candidates by B3LYP-D4 in C-PCM water, in PySCF, 4 runs (20 to 25 atoms): 182 to 484 s each on 8 vCPUs (AMD EPYC, Intel Xeon).", "vibrations by B3LYP-D4 in C-PCM water, in PySCF, 4 runs (20 to 25 atoms): 343 to 933 s each on 16 vCPUs (AMD EPYC, Intel Xeon).", "def2-TZVPD single points in PySCF, in four functionals in SMD water, and in ωB97M-V also in C-PCM and a vacuum, 10 runs (2 to 25 atoms): 5 to 780 s each on 4 vCPUs (AMD EPYC, Intel Xeon).", "search by a learned potential (OrbMol-v2) plus a model of solvation, 4 runs (2 to 6 atoms): 10 to 15 s each on 4 vCPUs (AMD EPYC).", "relaxation of the lowest candidates by B3LYP-D4 in C-PCM water, in PySCF, 4 runs (2 to 6 atoms): 12 to 34 s each on 4 vCPUs (AMD EPYC).", "vibrations by B3LYP-D4 in C-PCM water, in PySCF, 4 runs (2 to 6 atoms): 4 to 29 s each on 4 vCPUs (AMD EPYC).", "search by a learned potential (OrbMol-v2) plus a model of solvation (20 atoms): 636 s on 16 vCPUs (Intel Xeon)."]}